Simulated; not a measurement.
{"formula": "CsPu(PO4)2", "space_group": "P-3", "property": "magnetic ground state among collinear orders", "method": {"name": "r²SCAN+U (U = 1 eV on Pu)", "program": "dft", "known_error": "Our tests don't give its error for the magnetic order of a compound of Np or Pu, and it can choose the wrong order, or give one to a crystal that really has none."}, "notes": ["The moments are spins alone, and a site's is that within a sphere whose radius is about 0.4 of its atom's shortest bond.", "A label such as O2 counts that element's sites, in the structure's order.", "The values with spin–orbit coupling rest on a further run, with no atom moved and the spins started along c. All the others leave it out. A small change in an actinide's spin doesn't show that the coupling matters little.", "The moments on plutonium are the spins alone, without the orbital moment, which opposes the spin and is usually as large or larger. The real moments on plutonium, and their order, may be quite different, or they may vanish."], "caution": "Some of these results are doubtful; see the notes after them.", "structure": {"cell": {"a": 5.116, "c": 9.22}, "sites": [["Cs", "1a", 0, 0, 0], ["Pu", "1b", 0, 0, 0.5], ["P", "2d", "1/3", "2/3", 0.2954], ["O", "2d", "1/3", "2/3", 0.1346], ["O", "6g", 0.0742, 0.3652, 0.3599]], "relaxed_in": "r²SCAN+U (U = 1 eV on Pu)", "starting_structure": "a calculated one from the Alexandria database"}, "values": {"magnetic_order": "ferromagnetic", "kind_of_order_is_decided_in_this_method": false, "net_moment_μB_per_formula_unit": 3.0, "magnetisation_T": 0.17, "site_moments_μB": {"Pu": 2.86, "O2": -0.03}, "with_spin_orbit": {"sizes_of_spin_moments_μB": {"Pu": 2.65}, "net_spin_moment_μB_per_formula_unit": 2.85}, "without_it_on_the_same_k_points": {"sizes_of_spin_moments_μB": {"Pu": 2.86}, "net_spin_moment_μB_per_formula_unit": 3.0}, "list_of_orders": [{"order": "spins opposed in none of the Pu–Pu pairs at 5.12 Å and all at 9.22 Å", "energy_meV_per_magnetic_atom": -0.1}, {"order": "parallel spins", "energy_meV_per_magnetic_atom": 0}, {"order": "spins opposed in 1/3 of the Pu–Pu pairs at 5.12 Å and none at 9.22 Å", "energy_meV_per_magnetic_atom": 1.2}, {"order": "spins opposed in 2/3 of the Pu–Pu pairs at 5.12 Å and none at 9.22 Å", "energy_meV_per_magnetic_atom": 2.3}]}, "ground_state": {"method": "r²SCAN+U", "program": "dft", "energy_above_hull_meV_per_atom": 45}, "notes_on_the_results": {"notes": ["By their coarse meshes of k-points, the list's energies can be several meV off.", "The magnetic order is undecided, since the lowest states are too close to rank with confidence. One of them has opposed spins and no net moment, and the values are for another.", "This is the lowest state found from six collinear starts. The list's distances and energies, per Pu, are from rougher runs with fewer k-points, on the structure relaxed from parallel spins. With the full k-points, and relaxed only where that promised a gain, the best other state lies within 0.1 meV per Pu of it. The gap depends on the order: in r²SCAN+U and on the same k-points, another state, with opposed spins and no net moment, has a gap that is 0.06 eV wider. The list leaves out further states, from +2.4 up.", "The electrons with a U may settle in several states, and this is the lowest that a search found in this cell. A run that starts from free atoms' orbitals, with high parallel spins, ends instead in a metal. That lies 34 meV per atom above the lowest state that a search of the orbitals finds, with both on a starting guess that a learned potential had relaxed and DFT hadn't."]}}